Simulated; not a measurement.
{"material": "amorphous Hf₈₃Al₁₇ oxide", "nominal_atomic_percent": {"Al": 5.83, "Hf": 28.47, "O": 65.69}, "how_its_cells_were_made": "The learned potential PET-MAD-S 1.6 cooled 6 melts of about 102 atoms (starting temperature 4100 to 4500 K) at 90 to 98 K/ps, with its pressure corrected to DFT's, to 45% of their starting temperature, and then to 300 K in a few ps. VASP, in r²SCAN+rVV10 without spin, then relaxed each glass's atoms and volume at 0 K. Springs kept the hot anions from pairing. So fast a quench leaves more disorder than a real glass has, and the composition may really crystallise or unmix.", "cell": "Number 6 of 6. One cell's values scatter about the glass's.", "atoms_in_the_cell": {"Al": 6, "Hf": 29, "O": 67}, "structure": {"method": "A learned potential's quench, last relaxed in r²SCAN+rVV10 by our DFT code.", "cubic_cell_side_angstrom": 10.605, "positions_angstrom": {"Al": [[0.68, 1.92, 1.25], [2.11, 2.46, 9.16], [2.37, 9.96, 8.04], [4.78, 5.55, 0.23], [3.97, 7.69, 6.73], [1.28, 4.16, 6.41]], "Hf": [[6.07, 10.55, 5.79], [2.48, 9.68, 1.74], [2.55, 7.26, 10.13], [8.11, 8.75, 7.59], [9.32, 5.61, 5.54], [5.78, 10.23, 2.32], [2.44, 4.47, 1.61], [7.54, 7.36, 0.19], [10.44, 7.35, 1.98], [0.19, 1.0, 6.66], [6.74, 7.57, 4.87], [9.69, 4.81, 0.15], [10.39, 9.57, 10.12], [3.68, 4.83, 8.12], [8.19, 1.72, 1.05], [3.15, 0.89, 4.95], [1.0, 8.82, 4.82], [4.4, 4.33, 4.9], [5.17, 9.15, 9.52], [7.31, 5.03, 2.65], [5.4, 1.95, 8.12], [8.7, 10.26, 3.84], [7.57, 2.86, 5.21], [3.51, 7.08, 3.4], [6.81, 5.59, 7.99], [8.36, 1.27, 8.46], [10.6, 2.94, 3.98], [0.42, 6.92, 7.99], [4.46, 2.04, 0.51]], "O": [[1.09, 8.3, 0.71], [0.9, 0.2, 0.83], [3.11, 5.05, 3.45], [5.17, 3.66, 6.89], [5.52, 4.85, 9.3], [7.87, 4.45, 6.53], [1.82, 3.72, 8.05], [6.89, 8.96, 3.49], [8.83, 4.03, 3.97], [9.19, 8.5, 0.74], [3.32, 9.2, 10.53], [3.82, 9.01, 7.93], [9.41, 2.01, 5.36], [4.78, 0.61, 9.63], [8.15, 6.4, 4.0], [0.45, 4.71, 4.86], [3.01, 5.16, 10.11], [10.5, 7.51, 6.02], [6.3, 9.02, 0.61], [10.16, 2.86, 0.18], [6.16, 1.55, 1.45], [0.43, 6.09, 9.84], [7.84, 6.95, 6.59], [1.65, 0.9, 8.49], [6.23, 6.12, 1.24], [1.6, 7.82, 3.1], [7.91, 10.6, 2.04], [2.9, 4.84, 6.15], [1.37, 2.37, 5.6], [7.9, 9.43, 5.66], [2.89, 7.8, 5.3], [4.79, 0.01, 4.23], [5.44, 8.6, 6.03], [6.73, 10.18, 8.11], [6.79, 7.69, 8.88], [9.54, 10.29, 7.76], [7.13, 1.02, 4.34], [9.77, 1.65, 2.5], [0.53, 5.34, 1.68], [1.26, 8.8, 8.8], [5.29, 6.35, 4.2], [1.88, 10.2, 6.33], [4.42, 0.85, 6.68], [9.87, 8.59, 3.45], [3.83, 2.59, 4.35], [8.18, 5.61, 9.56], [3.82, 0.6, 1.7], [8.98, 0.46, 10.22], [9.86, 2.3, 7.89], [8.78, 6.18, 1.47], [10.5, 5.17, 7.19], [4.48, 3.97, 1.21], [3.89, 2.84, 9.1], [6.28, 3.88, 4.0], [2.2, 2.56, 0.32], [8.03, 3.75, 1.34], [4.56, 7.17, 9.92], [10.36, 10.42, 5.06], [6.97, 2.26, 9.5], [2.03, 10.39, 3.66], [1.45, 2.87, 2.6], [5.0, 6.27, 7.11], [7.04, 1.66, 6.82], [9.46, 8.0, 8.85], [2.5, 6.69, 8.01], [3.19, 6.48, 1.42], [4.21, 8.74, 2.52]]}}, "density": {"method": "The volume that VASP's r²SCAN+rVV10 gave after the learned potential's quench.", "known_error": "It was 4% from the measured density (root mean square) in 45 oxide glasses and dense films.", "g_per_cm3": 8.92}, "thermal_conductivity": {"method": "Calculated by the harmonic theory of Allen and Feldman, in r²SCAN+rVV10 without spin, by our plane-wave PAW DFT code. That relaxed the cell's atoms again at its volume, to 0.003 eV/Å, and found its force constants by perturbation theory, at 500 eV and Γ. They were interpolated to 4×4×4 wavevectors, with the long-ranged forces of the Born charges. A mode's diffusivity sums its couplings to the others by the heat flux, and we gave that sum's delta function a Gaussian's standard deviation of 1.2 meV, which is four spacings of the lower half of the modes. The modes have Bose–Einstein statistics, and the structure is frozen at every temperature. Anharmonicity, the long free paths of sound waves, any electrons' heat and a film's interfaces are left out.", "known_error": "It usually reads low, and it failed its check on films. For about 55 bulk oxide glasses at room temperature, it gave a median 0.8 of the measured value, and 0.65 to 1.1 for eight in ten. About a quarter of those were measured as diffusivities, which we multiplied by our own heat capacities. For 19 oxide and nitride films the median was 0.8 too, but that range was 0.5 to 1.6, and it predicted the changes between one laboratory's films no better than assuming none. In–Zn and In–Ga–Zn oxides read 0.45 to 0.75, and no oxide of Hf or Zr could be checked. Other temperatures are nearly unchecked, and the cold values can be much lower still, as Si₃N₄'s was at 100 K.", "at_300_k_w_per_m_k": 0.883, "along_x_y_and_z_at_300_k_w_per_m_k": [0.887, 0.887, 0.875], "by_temperature_w_per_m_k": {"100 K": 0.404, "150 K": 0.574, "200 K": 0.71, "250 K": 0.81, "300 K": 0.883, "400 K": 0.975, "500 K": 1.03, "600 K": 1.06}}, "dielectric_response": {"method": "Perturbation theory in r²SCAN+rVV10 by our DFT code, on a shifted 2×2×2 mesh, with the ions' part from the harmonic modes at Γ. One soft mode can dominate that part in a cell.", "known_error": "These weren't themselves checked against measurements. In 356 oxide cells both constants were a median 2% above those of a method in VASP, whose static constant erred by about 25% against measured oxides. That one was 1.6 to 1.8 times too high for five of nine films with much La or Zr, and only 0.4 to 0.6 of the four highest measured constants, those of Nb₂O₅, SrTa₂O₆, LaLuO₃ and a bismuth borate.", "electronic_dielectric_constant": 4.26, "static_dielectric_constant": 20.6, "mean_born_charges_e": {"Al": 3.09, "Hf": 4.96, "O": -2.42}}, "run_times": ["r²SCAN+rVV10 relaxation, perturbation theory with a field and Allen–Feldman sums in our DFT code (102 atoms): 808 s on 16 vCPUs (AMD EPYC)."]}